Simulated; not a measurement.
{"formula": "BaLa2O4", "space_group": "C2/c", "property": "effective masses", "method": {"name": "r²SCAN without spin–orbit coupling or phonons, as the bare bands' conductivity masses, averaged over each edge's carriers at 300 K", "program": "The DFT code and BoltzTraP2 26.3.1", "known_error": "We have no test on bands as narrow as its holes', whose masses depend strongly on the functional, and whose real carriers often hop as small polarons, while in our tests the electrons' masses of 12 semiconductors were 8% off HSE06's."}, "notes": ["A carrier's mass is the harmonic mean over directions.", "The distance to the next band is the least at one k-point, among the states within 0.1 eV of the edge.", "Coordinates of k are in the reciprocal axes of the conventional cell.", "The remaining notes are on the crystal's structure and ground state.", "The gap in r²SCAN is typically 20 to 30% too narrow, by our tests."], "caution": "Some of these results are doubtful; see the notes after them.", "values": {"electron_mass_mₑ": 0.59, "electron_masses_by_direction_mₑ": {"at 2° from the normal to the ab plane": 0.53, "along b": 0.55, "at 2° from a": 0.74}, "electron_density_of_states_mass_mₑ": 0.58, "effective_density_of_conduction_states_at_300_K_per_cm3": 1.1e+19, "conduction_bottom_at": "Γ", "distance_to_the_next_conduction_band_eV": 0.11, "hole_mass_mₑ": 3.3, "hole_masses_by_direction_mₑ": {"at 22° from [101]": 1.2, "along b": 16, "at 17° from [10−1]": 42}, "hole_density_of_states_mass_mₑ": 6.6, "effective_density_of_valence_states_at_300_K_per_cm3": 4.2e+20, "valence_top_at": "zone-boundary point k = (1, 0, 0)", "distance_to_the_next_valence_band_eV": 0.0}, "structure": {"cell": {"a": 11.019, "b": 6.497, "c": 23.344, "beta": 90.65}, "sites": [["Ba", "4e", 0, 0.3796, 0.25], ["Ba", "8f", 0.1639, 0.1056, 0.6481], ["La", "8f", 0.0051, 0.3893, 0.4262], ["La", "8f", 0.1642, 0.1065, 0.9494], ["La", "8f", 0.17, 0.1173, 0.805], ["O", "4a", 0, 0, 0], ["O", "4e", 0, 0.9821, 0.25], ["O", "8f", 0.0408, 0.3027, 0.877], ["O", "8f", 0.1417, 0.1691, 0.3786], ["O", "8f", 0.1442, 0.435, 0.997], ["O", "8f", 0.1696, 0.2888, 0.1252], ["O", "8f", 0.2024, 0.4256, 0.7549]], "relaxed_in": "r²SCAN", "starting_structure": "a calculated one from the Alexandria database"}, "ground_state": {"method": "r²SCAN", "program": "dft", "energy_above_hull_meV_per_atom": 68, "magnetic_order": "none"}, "notes_on_the_results": {"notes": ["With spin–orbit coupling the valence top is at Γ, so the holes' masses may differ from these.", "The interpolation failed our checks on a uniform k-mesh of 60 points, so these masses are from one of 200, with any finer points near the band edges.", "The remaining notes are on the crystal's structure and ground state.", "The crystal lies 68 meV per atom above another structure of this formula, one from the Materials Project in space group Pnma."]}, "run_times": {"this_property": ["r²SCAN single point with band energies, 15 runs (42 atoms, 12 k-points): from 14 s (bands at 1 k-point) to 5.4 min (bands at 403 k-points) on 16 vCPUs (Intel Xeon), summing to 42 min.", "BoltzTraP2, band interpolation and Boltzmann transport (42 atoms, 16 bands, 619 irreducible k-points): 10 s on 4 vCPUs (Intel Xeon).", "BoltzTraP2, band interpolation and Boltzmann transport (42 atoms, 16 bands, 1,955 irreducible k-points): 65 s on 32 vCPUs (AMD EPYC).", "Together these used 12 vCPU-hours."]}}